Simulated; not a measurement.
{"formula": "Mn2ZrSnO6", "space_group": "R3", "property": "Bader charges", "method": {"name": "r²SCAN+U (U = 1.7 eV on Mn), with Bader's analysis of the density", "program": "our DFT code", "known_error": "In our tests on over 100 crystals, our DFT code's and VASP's mean charges of an element differed by 0.01 e in the median, and by about 0.3 e at most, in perchlorates, where our DFT code's match a calculation with all the electrons."}, "notes": ["A Bader charge is not an oxidation state: in a salt it's usually smaller, and in an alloy it also counts how the atoms share the space.", "Our own script averages the atoms' charges, and gives any maximum of the density on a bond between two like atoms of a non-metal or metalloid to those atoms.", "The values leave out spin–orbit coupling.", "The remaining notes are on the crystal's structure and ground state.", "In our tests on oxides of divalent Mn or Ni, the gap in r²SCAN with a U was mostly too narrow, by up to 1.8 eV.", "r²SCAN+U can choose the wrong magnetic order, or give one to a crystal that really has none."], "structure": {"cell": {"a": 5.403, "c": 14.291}, "sites": [["Mn", "3a", 0, 0, 0], ["Mn", "3a", 0, 0, 0.4955], ["Zr", "3a", 0, 0, 0.2169], ["Sn", "3a", 0, 0, 0.7142], ["O", "9b", 0.0467, 0.3502, 0.7842], ["O", "9b", 0.0486, 0.6932, 0.286]], "relaxed_in": "r²SCAN+U (U = 1.7 eV on Mn)", "starting_structure": "a calculated one from the Alexandria database"}, "values": {"mean_charges_e": {"Mn": 1.52, "Zr": 2.68, "Sn": 2.57, "O": -1.38}, "mean_basin_volumes_Å3": {"Mn": 10.5, "Zr": 10.1, "Sn": 9.9, "O": 13.2}}, "ground_state": {"method": "r²SCAN+U", "program": "our DFT code", "energy_above_hull_meV_per_atom": 28, "magnetic_order": "ferrimagnetic"}, "notes_on_the_results": {"notes": ["The remaining notes are on the crystal's structure and ground state.", "Its opposed Mn moments are equal, as in an antiferromagnet, and it counts as ferrimagnetic only because no symmetry relates their sites."]}, "run_times": {"this_property": ["Our DFT code, r²SCAN+U single point with Bader charges (10 atoms, 7×7×7 k-mesh, spin-polarised): 58 s on 4 vCPUs (AMD EPYC)."]}}